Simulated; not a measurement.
{"formula": "NbNiTeSe", "space_group": "Pmna", "property": "one free layer's structure and bands, and the energy to peel it off the crystal", "method": {"name": "r²SCAN+rVV10", "program": "dft", "known_error": "In our tests its exfoliation energies lay within the wide scatter of measurements for three crystals and 35% under the one measurement for a fourth, and of gapless layers only graphene has been compared, whose work function it put 0.3 eV too low."}, "notes": ["The layer's values leave out spin–orbit coupling.", "The shortest contact between the crystal's layers is Te–Se.", "The layer was relaxed with about 14 Å of vacuum between its images, keeping its symmetry, and wasn't tested for distortions or unstable vibrations. Its cell is converged to about 0.3% by its stress, with any steps made between relaxations in fixed cells.", "The space group and the ground state are the bulk crystal's, as are the sizes of the errors in the later notes, though their warnings about the method hold for the layer too."], "caution": "Some of these results are doubtful; see the notes after them.", "values": {"exfoliation_energy_meV_per_Å2": 24.5, "exfoliation_energy_meV_per_atom": 75, "exfoliation_energy_from_a_better_stacking_meV_per_Å2": 25.0, "layer_band_gap_eV": 0.0, "layer_states_at_fermi_level_per_eV_per_atom": 0.57, "layer_work_function_eV": 4.77, "layer_magnetic_order": "none", "layer_thickness_between_outermost_nuclei_Å": 4.15, "layer_strain_when_freed_percent": {"least": -0.4, "greatest": 0.1}, "layer_spacing_in_the_crystal_Å": 6.9, "shortest_contact_between_layers_Å": 3.72}, "structure": {"free_layer": {"layer_group_in_its_standard_setting": "pman", "cell": {"a": 6.236, "b": 7.795, "gamma": 90.0}, "columns": ["element", "x", "y", "height_Å"], "atoms": [["Ni", 0.1448, 0.0, -0.841], ["Ni", 0.3552, 0.5, -0.841], ["Ni", 0.6448, 0.5, 0.841], ["Ni", 0.8552, 0.0, 0.841], ["Nb", 0.0, 0.2971, 0.0], ["Nb", 0.0, 0.7029, 0.0], ["Nb", 0.5, 0.2029, 0.0], ["Nb", 0.5, 0.7971, 0.0], ["Te", 0.7487, 0.5, -1.675], ["Te", 0.7513, 0.0, -1.675], ["Te", 0.2487, 0.0, 1.675], ["Te", 0.2513, 0.5, 1.675], ["Se", 0.25, 0.25, -2.077], ["Se", 0.25, 0.75, -2.077], ["Se", 0.75, 0.25, 2.077], ["Se", 0.75, 0.75, 2.077]], "relaxed_in": "r²SCAN+rVV10"}, "bulk_crystal": {"cell": {"a": 7.826, "b": 6.899, "c": 6.231}, "sites": [["Ni", "4h", 0, 0.1234, 0.1449], ["Nb", "4e", 0.2973, 0, 0], ["Te", "4h", 0, 0.2406, 0.7522], ["Se", "4g", 0.25, 0.3009, 0.25]], "relaxed_in": "r²SCAN+rVV10", "starting_structure": "a calculated one, made by putting other elements into a structure from the Materials Project or the Crystallography Open Database and relaxing it with the learned potential PET-OMat"}}, "ground_state": {"method": "r²SCAN+rVV10", "program": "dft", "energy_above_hull_meV_per_atom": 38, "magnetic_order": "none"}, "notes_on_the_results": {"notes": ["By an estimate from runs of rigid layers, the crystal would gain 0.5 meV/Å² by sliding its layers to another stacking."]}, "run_times": {"this_property": ["r²SCAN+rVV10 single point, 36 runs (16 atoms): from 11 s (63 k-points, cell with vacuum) to 2.5 min (630 k-points) on 16 vCPUs, summing to 39 min.", "r²SCAN+rVV10 relaxation in a fixed cell, 4 runs (16 atoms, 63 k-points, cell with vacuum): from 24 s to 31 s (both of those: 5 steps) on 16 vCPUs (Intel Xeon), summing to 1.8 min.", "r²SCAN+rVV10 single point with band energies (16 atoms, 63 k-points, bands at 86 k-points, cell with vacuum): 1.7 min on 16 vCPUs (Intel Xeon).", "Together these used 11 vCPU-hours."]}}